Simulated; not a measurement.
{"formula": "Na2Co2F7", "space_group": "C2/m", "property": "relaxed structure and formation energy", "method": {"name": "r²SCAN+U (U = 2.3 eV on Co)", "program": "dft", "known_error": "On oxides and halides with a U in our tests, it missed measured formation enthalpies by 0.03 eV per atom and volumes by 1% on average. Its competing phases and elements may have used any of our builds. Put on one zero, their energies agreed within 0.13 meV per atom in nine of ten, but about one magnetic run in fifty ended in another state."}, "notes": ["A learned potential took the relaxation's first steps, and DFT finished it. No distortion of lower symmetry was looked for, except any that an order of spins or orbitals brings, so the crystal may be unstable against one.", "The hull is built from a list of measured and predicted phases of these elements, in the same method. Most of those were relaxed by a learned potential and then loosely by DFT, which in a few left the potential's cell as it was.", "The energies of the metals with a U, and of O₂, F₂ and Cl₂, each have a shift that is fitted to measured formation enthalpies.", "In our tests on fluorides of Cr and Co, the method favoured the metal's higher valence by about 0.2 eV per metal atom, which bears on the energy above the hull.", "A label such as Na1 counts that element's sites, in the structure's order.", "The formation energy is relative to bcc Na, Co's fitted energy and F₂'s fitted energy.", "In our tests on five chlorides and bromides, the gap in r²SCAN with a U was up to 1.5 eV too narrow. We have tested no fluoride, whose gap may be several eV too narrow.", "r²SCAN+U can choose the wrong magnetic order, or give one to a crystal that really has none.", "With a U, an order of the d orbitals can distort a crystal far more than it really does."], "caution": "Some of these results are doubtful; see the notes after them.", "values": {"formation_energy_eV_per_atom": -2.544, "energy_above_hull_meV_per_atom": 9, "band_gap_eV": 0.64, "gap_is_direct": false, "least_direct_gap_eV": 0.89, "density_g_per_cm3": 3.59, "volume_Å3_per_atom": 12.47, "magnetic_order": "ferrimagnetic", "kind_of_order_is_decided_in_this_method": true, "net_moment_μB_per_formula_unit": 1.0, "dimensions_of_bonding": 3, "is_polar": false, "nearest_neighbours_Å": {"Co–F": 1.91, "Na–F": 2.2}, "neighbours": {"Na1": "8 F (2 at 2.21, 4 at 2.52 and 2 at 2.72 Å, the nearest two 180° apart) [NaF₈ hexagonal bipyramid]", "Na2": "8 F (2 at 2.20, 4 at 2.51 and 2 at 2.82 Å, the nearest two 180° apart) [NaF₈ hexagonal bipyramid]", "Na3": "8 F at 2.44 to 2.69 Å", "Co1 and Co2": "6 F at 1.91 to 1.95 Å [CoF₆ octahedron, angles 83 to 97°]", "Co3": "6 F (2 at 1.98 and 4 at 2.01 Å) [CoF₆ octahedron, angles 82 to 98°]", "F1 and F3": "1 Co at 1.93 to 1.95 Å and 3 Na at 2.20 to 2.45 Å", "F2, F4 and F5": "2 Co at 1.91 to 2.01 Å (132 to 136° apart) and 2 Na at 2.51 to 2.82 Å"}, "shortest_distances_of_other_pairs_Å": {"Na–Na": 3.61, "Na–Co": 3.61, "Co–Co": 3.61}, "lowest_mixture_of_other_formulas": [{"formula": "Na3CoF6", "space_group": "P2_1/c", "share_of_atoms": 0.455, "formation_energy_eV_per_atom": -2.708, "structure_is_from": "the Materials Project"}, {"formula": "CoF2", "space_group": "P4_2/mnm", "share_of_atoms": 0.273, "formation_energy_eV_per_atom": -2.363, "structure_is_from": "the Materials Project"}, {"formula": "NaCoF4", "space_group": "P2_1/c", "share_of_atoms": 0.273, "formation_energy_eV_per_atom": -2.486, "structure_is_by_analogy": true}], "energy_above_that_mixture_meV_per_atom": 9}, "structure": {"cell": {"a": 12.65, "b": 7.22, "c": 7.414, "beta": 125.85}, "sites": [["Na", "2a", 0, 0, 0], ["Na", "2d", 0, 0.5, 0.5], ["Na", "4e", 0.25, 0.25, 0], ["Co", "2b", 0, 0.5, 0], ["Co", "2c", 0, 0, 0.5], ["Co", "4f", 0.25, 0.25, 0.5], ["F", "4i", 0.0892, 0, 0.8179], ["F", "4i", 0.2447, 0, 0.3866], ["F", "4i", 0.4092, 0, 0.1401], ["F", "8j", 0.1159, 0.3017, 0.174], ["F", "8j", 0.1168, 0.1996, 0.5592]], "relaxed_in": "r²SCAN+U (U = 2.3 eV on Co)", "before_relaxation": {"source": "a guess, made by putting other elements into another crystal's structure, and relaxing or resizing it with learned potentials", "space_group": "Imma", "cell": {"a": 7.067, "b": 10.202, "c": 7.35}, "sites": [["Na", "4a", 0, 0, 0], ["Na", "4c", 0.25, 0.25, 0.25], ["Co", "4b", 0, 0, 0.5], ["Co", "4d", 0.25, 0.25, 0.75], ["F", "4e", 0, 0.25, 0.8466], ["F", "8h", 0, 0.094, 0.2728], ["F", "16j", 0.2081, 0.117, 0.5657]]}}, "notes_on_the_results": {"notes": ["The crystal's relaxation began in space group Imma with 22 atoms in the primitive cell, and didn't keep that symmetry.", "Through their 8 F, Na1 and Na2 each share edges with 4 Na and 6 Co, and corners with 2 Na and 2 Co. Through its 8 F, Na3 shares edges with 6 Na and 6 Co. Through their 6 F, Co1 and Co2 each share edges with 6 Na, and corners with 2 Na and 4 Co (Co–F–Co 136°). Through its 6 F, Co3 shares edges with 6 Na, and corners with 6 Co (Co–F–Co 132 to 136°).", "Another structure of this formula, one built by analogy with a form of Na₂Fe₂F₇, in space group Imma, lies 5 meV per atom above the crystal, which counts as a tie, and has nearly the same volume.", "Occupations of the d shells' natural orbitals, out of 1 for each spin, with U = 2.3 eV on Co: Co2, majority 1.00 × 3, 0.99 × 2 and minority 1.00, 0.28 × 2, 0.10, 0.09; Co1, majority 1.00 × 3, 0.99 × 2 and minority 1.00, 0.29, 0.26, 0.10, 0.09; Co3, majority 1.00 × 3, 0.98 × 2 and minority 1.00 × 2, 0.10, 0.09, 0.03.", "The electrons with a U may settle in several states, and this is the lowest that a search found in this cell. The orbitals with a U have less symmetry than the starting structure, and the atoms were free to follow.", "The band gap runs from the top of the valence bands at the zone-boundary point k = (1, 0, 0) in the majority spin to the bottom of the conduction bands at the zone-boundary point k = (1, 0, 0) in the other. The least direct gap within one spin lies at the zone-boundary point k = (1, 0, 0). Here k is in the reciprocal axes of the conventional cell."]}, "run_times": {"relaxation_and_ground_state": ["The learned potential PET-OMat, first guess at the structure, which DFT may not use (22 atoms): 10 s on 4 vCPUs (AMD EPYC).", "r²SCAN+U single point, 5 runs (22 atoms): from 12 s (48 k-points, light settings) to 51 s (45 k-points, spin-polarised) on 4 vCPUs (Intel Xeon), summing to 2.4 min.", "r²SCAN+U single point, 20 runs (spin-polarised): from 7 s (22 atoms, 48 k-points, light settings) to 58 s (22 atoms, 192 k-points) on 16 vCPUs, summing to 8.7 min.", "r²SCAN+U search for the lowest filling of the orbitals, 3 runs (22 atoms, 2×2×2 k-mesh, spin-polarised, light settings): 73 s to 16 min each on 4 vCPUs (Intel Xeon), summing to 25 min.", "r²SCAN+U relaxation, 6 runs (22 atoms, spin-polarised): from 18 s (72 k-points, 2 steps) to 59 s (5×5×5 k-mesh, 2 steps) on 16 vCPUs (Intel Xeon), summing to 4.0 min.", "r²SCAN+U single point with band energies, 2 runs (22 atoms, 5×5×5 k-mesh, spin-polarised): 32 s (bands at 146 k-points) and 37 s (bands at 47 k-points) on 16 vCPUs (Intel Xeon).", "Together these used 5.6 vCPU-hours."]}}